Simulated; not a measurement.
{"formula": "NaTl", "space_group": "Cmcm", "property": "Bader charges", "method": {"name": "r²SCAN, with Bader's analysis of the density", "program": "our DFT code", "known_error": "In our tests on over 100 crystals, our DFT code's and VASP's mean charges of an element differed by 0.01 e in the median, and by about 0.3 e at most, in perchlorates, where our DFT code's match a calculation with all the electrons."}, "notes": ["Sites are numbered by element in the order of the structure's list, and are given only where an element's atoms differ by 0.05 e or more.", "A Bader charge is not an oxidation state: in a salt it's usually smaller, and in an alloy it also counts how the atoms share the space.", "Our own script averages the atoms' charges, and gives any maximum of the density on a bond between two like atoms of a non-metal or metalloid to those atoms.", "Electrons between the atoms, as in an electride, count as an atom's unless the density has a maximum there.", "The values leave out spin–orbit coupling."], "structure": {"cell": {"a": 9.733, "b": 7.935, "c": 6.097}, "sites": [["Na", "8g", 0.1877, 0.3267, 0.25], ["Tl", "4a", 0, 0, 0], ["Tl", "4c", 0, 0.65, 0.25]], "relaxed_in": "r²SCAN", "starting_structure": "a calculated one from the Materials Project"}, "values": {"mean_charges_e": {"Na": 0.77, "Tl": -0.77}, "charges_of_unlike_sites_e": {"Tl1": -0.65, "Tl2": -0.89}, "mean_basin_volumes_Å3": {"Na": 11.8, "Tl": 47.1}}, "ground_state": {"method": "r²SCAN", "program": "our DFT code", "energy_above_hull_meV_per_atom": 48, "magnetic_order": "none"}, "notes_on_the_results": {"notes": ["The remaining notes are on the crystal's structure and ground state.", "The crystal lies 48 meV per atom above another structure of this formula, a measured one (COD 1522845) in space group Fd-3m."]}, "run_times": {"this_property": ["Our DFT code, r²SCAN single point with Bader charges (8 atoms, 384 k-points): 22 s on 4 vCPUs (AMD EPYC)."]}}